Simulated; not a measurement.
{"formula": "Ac3Ga5SiO14", "space_group": "P3", "property": "electric field gradients and quadrupole couplings", "method": {"name": "r²SCAN", "program": "dft", "known_error": "In our tests on 74 crystals, 83 quadrupole couplings of various elements lay typically 10% from the measured ones, and within 25% four times in five, though small ones can be far off."}, "notes": ["The gradients are for atoms at rest. Vzz is the tensor's principal value of largest size. A coupling is the size of eQVzz/h, for the isotope's tabulated quadrupole moment Q (Stone, IAEA, INDC(NDS)-0833, 2021). A site's number counts its element's sites in the structure's order.", "We haven't compared a gradient at Ac with measurement, so the known error doesn't cover it.", "The values leave out spin–orbit coupling.", "The remaining notes are on the crystal's structure and ground state.", "The gap in r²SCAN is typically 20 to 30% too narrow, by our tests."], "caution": "Some of these results are doubtful; see the notes after them.", "values": {"sites": {"Ga1": {"Vzz_1e21_V_per_m2": -3.36, "asymmetry": 0.0, "Vzz_axis": "along c (towards a neighbouring O)", "isotope": "69Ga", "quadrupole_coupling_size_MHz": 13.9, "highest_NQR_line_MHz": 6.95}, "Ga2": {"Vzz_1e21_V_per_m2": -1.73, "asymmetry": 0.0, "Vzz_axis": "along c", "isotope": "69Ga", "quadrupole_coupling_size_MHz": 7.13, "highest_NQR_line_MHz": 3.57}, "Ga3": {"Vzz_1e21_V_per_m2": -11.0, "asymmetry": 0.96, "Vzz_axis": "at 22° to its shortest bond (to O)", "isotope": "69Ga", "quadrupole_coupling_size_MHz": 45.5, "highest_NQR_line_MHz": 26.1}, "Ac": {"Vzz_1e21_V_per_m2": 21.2, "asymmetry": 0.95}, "Si": {"Vzz_1e21_V_per_m2": -1.7, "asymmetry": 0.0}, "O1": {"Vzz_1e21_V_per_m2": 6.49, "asymmetry": 0.0, "isotope": "17O", "quadrupole_coupling_size_MHz": 4.02, "highest_NQR_line_MHz": 1.2}, "O2": {"Vzz_1e21_V_per_m2": 3.91, "asymmetry": 0.0, "isotope": "17O", "quadrupole_coupling_size_MHz": 2.42, "highest_NQR_line_MHz": 0.726}, "O3": {"Vzz_1e21_V_per_m2": 6.13, "asymmetry": 0.54, "isotope": "17O", "quadrupole_coupling_size_MHz": 3.8, "highest_NQR_line_MHz": 1.08}, "O4": {"Vzz_1e21_V_per_m2": 5.25, "asymmetry": 0.44, "isotope": "17O", "quadrupole_coupling_size_MHz": 3.25, "highest_NQR_line_MHz": 0.941}, "O5": {"Vzz_1e21_V_per_m2": 6.79, "asymmetry": 0.66, "isotope": "17O", "quadrupole_coupling_size_MHz": 4.2, "highest_NQR_line_MHz": 1.18}, "O6": {"Vzz_1e21_V_per_m2": 4.57, "asymmetry": 0.54, "isotope": "17O", "quadrupole_coupling_size_MHz": 2.83, "highest_NQR_line_MHz": 0.808}}}, "structure": {"cell": {"a": 8.329, "c": 5.138}, "sites": [["Ga", "1a", 0, 0, 0], ["Ga", "1b", "1/3", "2/3", 0.4653], ["Ga", "3d", 0.1002, 0.4337, 0.9832], ["Ac", "3d", 0.3288, 0.246, 0.4872], ["Si", "1c", "2/3", "1/3", 0.9425], ["O", "1a", 0, 0, 0.6478], ["O", "1c", "2/3", "1/3", 0.2571], ["O", "3d", 0.0075, 0.2045, 0.1489], ["O", "3d", 0.1232, 0.6093, 0.2151], ["O", "3d", 0.2222, 0.7819, 0.6826], ["O", "3d", 0.5159, 0.1345, 0.8112]], "relaxed_in": "r²SCAN", "starting_structure": "a guess, made by putting other elements into another crystal's structure, and relaxing or resizing it with learned potentials"}, "ground_state": {"method": "r²SCAN", "program": "dft", "energy_above_hull_meV_per_atom": 0, "magnetic_order": "none"}, "notes_on_the_results": {"notes": ["By Löwdin's projections, Ga1's p orbital along the axis of Vzz holds 0.46 electrons, and the two across it 0.44 each on average; Ga2's p orbital along the axis of Vzz holds 0.43 electrons, and the two across it 0.42 each on average; Ga3's p orbital along the axis of Vzz holds 0.45 electrons, and the two across it 0.41 each on average. These counts move charge from anions to cations, so they compare only between sites with like neighbours, and to about 0.03 electron. In our tests an imbalance of under 0.2 electron followed the gradient poorly.", "Where the asymmetry is near 1, Vzz's sign and axis say little."]}, "run_times": {"this_property": ["r²SCAN single point with electric field gradients (23 atoms, 162 k-points): 50 s on 16 vCPUs (Intel Xeon).", "r²SCAN single point (23 atoms, 162 k-points): 49 s on 16 vCPUs (Intel Xeon).", "Together these used 26 vCPU-minutes."]}}